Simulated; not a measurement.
{"formula": "Cu3MoO3F3", "space_group": "R3", "property": "second-order optical susceptibility", "method": {"name": "r²SCAN perturbation theory to third order, for the electrons at low frequency with the ions held", "program": "The DFT code, with our own scripts for the figures over directions", "known_error": "In our tests on CdTe, ZnGeP₂, GaAs and ZnO, whose gaps in r²SCAN are under 1.5 eV, the largest entries were 1.2, 1.2, 1.35 and 3.2 times those measured with infrared light (ZnO's by Zu et al., arXiv:2304.14532), and a smaller entry was far rougher."}, "notes": ["The response has local fields but no excitons, and keeps r²SCAN's own gap, which is about 0.8 eV on its k-mesh, though a mesh can miss the band edges.", "d is half of χ⁽²⁾, in Voigt's notation with x along a and z along c. Symmetry, and Kleinman's at low frequency, gives the entries that aren't listed, and all change sign in the inverted crystal.", "A powder's d is Kurtz and Perry's root mean square over orientations, which ignores phase matching. The largest d is a size, without its sign.", "Copper's filled 3d levels lie too high in r²SCAN, which often makes the gap far too narrow, so the electrons' response may be several times too large.", "The remaining notes are on the crystal's structure and ground state.", "r²SCAN binds monovalent Cu in oxides too weakly against divalent Cu and the metal, by about 0.1 eV for each Cu atom in our test against measurement. So it makes Cu₂O unstable against CuO and Cu, though the real one is stable.", "r²SCAN puts Cu's and Ag's filled d levels too high, so such a compound's gap is typically 0.8 to 1.5 eV too narrow, and can close."], "caution": "The crystal's structure or ground state is in some doubt; see the notes after the results.", "structure": {"cell": {"a": 5.451, "c": 13.937}, "sites": [["Cu", "3a", 0, 0, 0], ["Cu", "3a", 0, 0, 0.1985], ["Cu", "3a", 0, 0, 0.5399], ["Mo", "3a", 0, 0, 0.7918], ["O", "9b", 0.0012, 0.2963, 0.8528], ["F", "9b", 0.0564, 0.6672, 0.358]], "relaxed_in": "r²SCAN", "starting_structure": "a calculated one from the Open Quantum Materials Database"}, "values": {"powder_d_pm_per_V": 48.3, "largest_d_with_pump_and_harmonic_polarised_alike_pm_per_V": 63.1, "light_polarised_for_that_d": "at θ = 63° from z and φ = 35° from x", "d_pm_per_V": {"d33": 49.5, "d31": -48.5, "d22": 21.0, "d11": 5.23}, "refractive_indices_for_light_polarised": {"across c": 3.338, "along c": 2.388}, "miller_ratio_pm_per_V": 0.084}, "ground_state": {"method": "r²SCAN", "program": "dft", "energy_above_hull_meV_per_atom": 93, "magnetic_order": "none"}, "notes_on_the_results": {"notes": ["Miller's ratio is the powder's d over the cube of the mean linear susceptibility. The run bounds its own numerical error at 0.30 pm/V in an entry of d.", "The remaining notes are on the crystal's structure and ground state.", "In a separate calculation of its elastic constants at 0 K, a strain lowered the structure's energy, so it came out mechanically unstable. These values are for it undistorted.", "The crystal's relaxation moved far from the starting structure."]}, "run_times": {"this_property": ["r²SCAN DFPT Raman tensors and χ⁽²⁾ with their ground state (10 atoms, 5×5×5 k-mesh, 7×7×7 k-mesh for the density and further k-points of its own for the field's response): 3.5 min on 16 vCPUs (Intel Xeon)."]}}